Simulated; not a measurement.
{"formula": "Y2Ni15Ga2", "space_group": "R-3m", "property": "magnetic ground state among collinear orders", "method": {"name": "r²SCAN", "program": "dft", "known_error": "On metals of V to Ni other than oxides and halides in our tests, it told rightly whether a magnet has a net moment or is an antiferromagnet in 82 of 96, made strong magnets' net moments 14% too large on average, and gave moments to 13 of 22 that have no magnetic order. Its competing phases and elements may have used any of our builds. Put on one zero, their energies agreed within 0.13 meV per atom in nine of ten, but about one magnetic run in fifty ended in another state."}, "notes": ["The moments are spins alone, and a site's is that within a sphere whose radius is about 0.4 of its atom's shortest bond.", "A label such as Ni1 counts that element's sites, in the structure's order.", "Moments that are too large can reverse the polarisation's sign, as they do in iron.", "In our tests r²SCAN made most magnetic metals' net moments too large, a few by over half. A weak moment can be several times too large, and even a large one may not be real."], "caution": "Some of these results are doubtful; see the notes after them.", "values": {"magnetic_order": "ferromagnetic", "kind_of_order_is_decided_in_this_method": true, "net_moment_μB_per_formula_unit": 6.16, "magnetisation_T": 0.3, "site_moments_μB": {"Y": -0.06, "Ni1": 0.44, "Ni2": 0.51, "Ni3": 0.47}, "spin_polarisation_at_fermi_level_percent": -49, "list_of_orders": [{"order": "parallel spins", "energy_meV_per_magnetic_atom": 0}, {"order": "spins opposed in none of the Ni2–Ni2 pairs at 2.45 Å, none of the Ni2–Ni3 pairs at 2.50 Å and all of the Ni2–Ni2 pairs at 3.36 Å (0.2 μB on only 3/5 of the Ni)", "energy_meV_per_magnetic_atom": 21}, {"order": "spins opposed in all of the Ni2–Ni2 pairs at 2.45 Å and all at 3.36 Å (0.2 μB on only 2/5 of the Ni)", "energy_meV_per_magnetic_atom": 21}]}, "structure": {"cell": {"a": 8.261, "c": 12.124}, "sites": [["Y", "6c", 0, 0, 0.3493], ["Ni", "9d", 0.5, 0, 0.5], ["Ni", "18f", 0.2966, 0, 0], ["Ni", "18h", 0.1658, 0.8342, 0.1785], ["Ga", "6c", 0, 0, 0.1034]], "relaxed_in": "r²SCAN", "starting_structure": "a calculated one from the Alexandria database"}, "ground_state": {"method": "r²SCAN", "program": "dft", "energy_above_hull_meV_per_atom": 64}, "notes_on_the_results": {"notes": ["By their coarse meshes of k-points, the list's energies can be several meV off.", "The polarisation is averaged over about 0.1 eV, and is negative since it favours the minority spin.", "This is the lowest state found from 12 collinear starts. The list's distances and energies, per Ni, are from rougher runs with fewer k-points, on the structure relaxed from parallel spins. With the full k-points, the best other state lies 21 meV per Ni higher. The list leaves out further states, from +21 up."]}}